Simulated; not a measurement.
{"formula": "BN", "space_group": "F-43m", "property": "the electronic permittivity and Born charges in a chosen functional, on the same structure", "method": {"name": "the electrons' response, starting from the crystal as relaxed in r²SCAN", "program": "our DFT code", "settings": {"functional": "pbesol"}, "run_in": "PBEsol", "as_run": ["Our DFT code calculated the response to a field by perturbation theory in PBEsol, on the structure from r²SCAN."], "by_quantity": ["birefringence: PBEsol, on the structure from r²SCAN, of the electrons alone, at long wavelengths; in size", "electronic permittivity: PBEsol, on the structure from r²SCAN", "refractive index: PBEsol, on the structure from r²SCAN, of the electrons alone, at long wavelengths"], "in_general": "Perturbation theory in the chosen functional, with no U, gives the electrons' response to a uniform field, with local fields and exchange and correlation. The structure and magnetic order stay the ground state's, so a difference between functionals is the electrons' alone. Against about 20 crystals' measurements, the mean permittivity in PBEsol was typically 10% high, in r²SCAN 4% high and in HSE06 2% off, more at narrow gaps. Our DFT code, or in a repeat VASP, gives the permittivity and the Born charges, and our own scripts impose the crystal's symmetry and the charges' sum rule, and take square roots for the indices."}, "notes": ["Our DFT code calculated the response to a field by perturbation theory in PBEsol, on the structure from r²SCAN."], "structure": {"cell": {"a": 3.61}, "sites": [["B", "4a", 0, 0, 0], ["N", "4c", 0.25, 0.25, 0.25]], "relaxed_in": "r²SCAN", "starting_structure": "a measured one from the Crystallography Open Database"}, "values": {"electronic_permittivity_in_PBEsol": 4.64, "refractive_index_in_PBEsol": 2.153, "birefringence_in_PBEsol": 0}, "notes_on_the_results": {"notes": ["Electronic permittivity ε∞, with the ions held: 4.64. Well below the gap and above the vibrations, the mean gives a refractive index of 2.153.", "Born charges in e, as means over directions: B +1.90, N −1.90."]}, "run_times": {"this_calculation": ["Our DFT code, PBEsol single point (2 atoms, 9×9×9 k-mesh): 1 s on 4 vCPUs (Intel Xeon).", "Our DFT code, PBEsol DFPT permittivity and Born charges with their ground state (2 atoms, 9×9×9 k-mesh, 10×10×10 k-mesh for the field's response in a reduced basis): 3 s on 4 vCPUs (Intel Xeon).", "Together these used 16 vCPU-seconds."]}}